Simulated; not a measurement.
{"formula": "Cu2C3N3H3I2", "space_group": "Cmc2_1", "property": "elastic stiffness", "method": {"name": "r²SCAN, from the stresses under strains of about 1% with the atoms relaxed, at 0 K", "program": "dft", "known_error": "In our tests of r²SCAN on semiconductors and insulators without moments, the bulk modulus was typically 6% from the measured one (167 crystals), and the shear modulus 4%, mostly too high (57)."}, "notes": ["The constants are the independent ones, in Voigt's notation, with x along a and y in the plane of a and b.", "The first three moduli are a polycrystal's, as Hill's means of Reuss's and Voigt's bounds, and they give the sound speeds and the Debye temperature. The hydrostatic bulk modulus is a single crystal's, in the limit of zero pressure. The minimum conductivity is Cahill's estimate of what vibrations alone would carry in the same solid fully disordered, at high temperature, and isn't the crystal's.", "Cahill's estimate counts every atom, as if the stiff vibrations within a molecule carried heat like the rest, so it may be far too high.", "An elastically stable crystal can still have unstable vibrations.", "The values leave out spin–orbit coupling.", "The remaining notes are on the crystal's structure and ground state.", "r²SCAN binds monovalent Cu in halides too weakly against divalent Cu and the metal, by 0.3 to 0.5 eV for each Cu atom in our tests against measurement. So it makes the real CuCl, CuBr and CuI unstable, and halides with less Cu too stable.", "r²SCAN puts Cu's and Ag's filled d levels too high, so such a compound's gap is typically 0.6 to 1.1 eV too narrow, and can close."], "values": {"bulk_modulus_GPa": 16.7, "shear_modulus_GPa": 9.9, "young_modulus_GPa": 24.8, "poisson_ratio": 0.25, "elastically_stable": true, "elastic_constants_GPa": {"C11": 33.2, "C12": 10.6, "C13": 5.3, "C22": 30.3, "C23": 12.6, "C33": 30.5, "C44": 11.6, "C55": 7.9, "C66": 9.1}, "density_g_per_cm3": 3.69, "hydrostatic_bulk_modulus_GPa": 16.7, "bulk_modulus_bounds_GPa": [16.7, 16.8], "shear_modulus_bounds_GPa": [9.7, 10.1], "universal_anisotropy_index": 0.22, "bulk_over_shear_modulus": 1.69, "young_moduli_along_x_y_z_GPa": [29.5, 22.9, 25.2], "linear_compressibilities_along_x_y_z_per_TPa": [21.4, 16.2, 22.4], "longitudinal_sound_speed_km_per_s": 2.85, "transverse_sound_speed_km_per_s": 1.64, "mean_sound_speed_km_per_s": 1.82, "debye_temperature_K": 215, "minimum_lattice_thermal_conductivity_W_per_m_K": 0.54}, "structure": {"cell": {"a": 15.532, "b": 7.729, "c": 6.934}, "sites": [["Cu", "8b", 0.1862, 0.1623, 0], ["C", "4a", 0, 0.2052, 0.0378], ["C", "8b", 0.0723, 0.3952, 0.2251], ["N", "4a", 0, 0.4644, 0.2909], ["N", "8b", 0.0759, 0.2645, 0.098], ["H", "4a", 0, 0.1014, 0.9327], ["H", "8b", 0.1331, 0.4472, 0.2755], ["I", "8b", 0.1823, 0.1604, 0.622]], "relaxed_in": "r²SCAN", "starting_structure": "a measured one from the Crystallography Open Database"}, "ground_state": {"method": "r²SCAN", "program": "dft", "energy_above_hull_meV_per_atom": 179, "magnetic_order": "none"}, "run_times": {"this_property": ["r²SCAN relaxation in a fixed cell for the elastic constants, 7 runs (26 atoms, 48 k-points): from 84 s to 4.5 min (both of those: 7 steps) on 4 vCPUs, summing to 16 min."]}}